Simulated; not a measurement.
{"formula": "BaPtBi3", "space_group": "Pmn2_1", "property": "plasma frequency and Fermi velocity", "method": {"name": "r²SCAN+rVV10", "program": "The DFT code and BoltzTraP2 26.3.1", "known_error": "In our tests on 28 metals, its plasma frequencies missed the measured ones by 13% in the median and were mostly too high, most of all in the magnets Fe and FeSn, at 1.7 and 2.6 times the measured."}, "notes": ["BoltzTraP2 interpolated the bands from 2100 irreducible k-points. The sums over the Fermi surface are at 300 K, without spin–orbit coupling. The plasma frequency is Drude's, unscreened. All electrons are taken to have one mean free path λ, which isn't calculated. Correlations that make electrons heavier are left out."], "values": {"plasma_frequency_eV": 3.45, "rms_fermi_velocity_1e5_m_per_s": 5.47, "resistivity_times_mean_free_path_1e-16_ohm_m2": 25.2, "lowest_plasma_frequency_eV": 3.2, "highest_plasma_frequency_eV": 3.85, "resistivity_times_mean_free_path_along_best_axis_1e-16_ohm_m2": 22.7, "resistivity_times_mean_free_path_along_worst_axis_1e-16_ohm_m2": 26.8}, "structure": {"cell": {"a": 7.081, "b": 6.582, "c": 6.608}, "sites": [["Ba", "2a", 0, 0.1622, 0], ["Pt", "2a", 0, 0.6048, 0.2641], ["Bi", "2a", 0, 0.8867, 0.5615], ["Bi", "4b", 0.2403, 0.3236, 0.4625]], "relaxed_in": "r²SCAN+rVV10", "starting_structure": "a calculated one from the Alexandria database"}, "ground_state": {"method": "r²SCAN+rVV10", "program": "dft", "energy_above_hull_meV_per_atom": 76, "magnetic_order": "none"}, "notes_on_the_results": {"notes": ["The plasma frequency is 3.85 eV along c, 3.27 along b and 3.20 along a, with a root mean square of 3.45. On their own k-mesh, these sums have 0.47 states per eV and atom at the Fermi level.", "The resistivity times λ is 22.7 × 10⁻¹⁶ Ω m² along c, 26.5 along a and 26.8 along b, with a harmonic mean of 25.2."]}, "run_times": {"this_property": ["r²SCAN+rVV10 single point with band energies, 10 runs (10 atoms, 150 k-points): from 13 s (bands at 54 k-points) to 78 s (bands at 1,050 k-points) on 16 vCPUs (AMD EPYC), summing to 7.2 min.", "BoltzTraP2, band interpolation and Boltzmann transport, 5 runs (10 atoms, 6 bands): from 4 s (54 irreducible k-points) to 30 s (2,100 irreducible k-points) on 4 vCPUs (AMD EPYC), summing to 50 s.", "Together these used 2.0 vCPU-hours."]}}